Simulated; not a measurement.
{"formula": "CrSAt", "space_group": "Pmmn", "property": "one free layer's structure and bands, and the energy to peel it off the crystal", "method": {"name": "r²SCAN+rVV10, with HSE06 for the gap that is marked so", "program": "dft", "known_error": "Layers with moments or a Hubbard U are all but untested against measurement, and in our tests of r²SCAN+rVV10 on others its exfoliation energies lay within the wide scatter of measurements for three crystals and 35% under the one measurement for a fourth, the gaps of 11 monolayers were on average a fifth narrower than tunnelling spectra give on a substrate (which itself narrows them), and the ionisation energies of three dichalcogenides were within 0.15 eV of the usual values on a substrate, so that with the narrow gaps their affinities came out 0.4 to 0.6 eV too large, while wide-gap BN's ionisation energy was 1.5 eV too small. Those tests were all without HSE06."}, "notes": ["X lies along the layer's a, and Y along its b.", "The layer's other figures leave out spin–orbit coupling.", "The free layer keeps the order of spins that it has within the crystal, and no other was tried.", "The layer was relaxed with about 14 Å of vacuum between its images, keeping its symmetry, and wasn't tested for distortions or unstable vibrations. Its cell is converged to about 0.3% by its stress, with any steps made between relaxations in fixed cells.", "The space group and the ground state are the bulk crystal's, as are the sizes of the errors in the later notes, though their warnings about the method hold for the layer too.", "The remaining notes are on the crystal's structure and ground state.", "Nearly all the compounds of At from which the hull is built are copies of like elements' compounds, so a missing competing phase is likelier than usual.", "Spin–orbit coupling, left out unless a result names it, is strong in At. In our r²SCAN tests it raised four astatides' formation energies by 0.2 eV per At atom, lowered KAtF₄'s by as much, and narrowed the astatides' gaps by up to 0.9 eV.", "The ground state's two gaps alone don't show whether spin–orbit coupling has inverted the bands.", "Without a U, the gap in r²SCAN+rVV10 of a compound with moments on an open d shell can be several times too narrow.", "With spin–orbit coupling a gap in r²SCAN+rVV10 is usually too narrow, unless the bands are inverted, so it needn't be nearer the real one than the gap without.", "r²SCAN+rVV10 can choose the wrong magnetic order, or give one to a crystal that really has none."], "caution": "Some of these results are doubtful; see the notes after them.", "values": {"exfoliation_energy_meV_per_Å2": 17.6, "exfoliation_energy_meV_per_atom": 52, "layer_band_gap_eV": 0.6, "layer_gap_is_direct": false, "layer_least_direct_gap_within_one_spin_eV": 0.72, "layer_valence_top_at": "Γ", "layer_conduction_bottom_at": "a point 0.9 of the way from Γ to X", "layer_band_gap_hse06_eV": 1.08, "layer_band_gap_with_spin_orbit_eV": 0.24, "layer_ionisation_energy_eV": 5.35, "layer_electron_affinity_eV": 4.75, "layer_magnetic_order": "ferromagnetic", "layer_net_moment_μB_per_formula_unit": 3.0, "layer_thickness_between_outermost_nuclei_Å": 6.13, "layer_strain_when_freed_percent": {"least": -0.2, "greatest": -0.1}, "layer_spacing_in_the_crystal_Å": 9.08, "shortest_contact_between_layers_Å": 4.22}, "structure": {"free_layer": {"layer_group_in_its_standard_setting": "pmmn", "cell": {"a": 3.745, "b": 4.708, "gamma": 90.0}, "columns": ["element", "x", "y", "height_Å", "moment_within_its_sphere_μB"], "atoms": [["Cr", 0.75, 0.75, -0.985, 2.81], ["Cr", 0.25, 0.25, 0.985, 2.81], ["S", 0.75, 0.25, -0.551, -0.1], ["S", 0.25, 0.75, 0.551, -0.1], ["At", 0.25, 0.75, -3.067, -0.04], ["At", 0.75, 0.25, 3.067, -0.04]], "relaxed_in": "r²SCAN+rVV10"}, "bulk_crystal": {"origin_choice": 2, "cell": {"a": 3.753, "b": 4.711, "c": 9.075}, "sites": [["Cr", "2a", 0.25, 0.25, 0.108], ["S", "2b", 0.25, 0.75, 0.0612], ["At", "2b", 0.25, 0.75, 0.6629]], "relaxed_in": "r²SCAN+rVV10", "starting_structure": "a guess, made by putting other elements into another crystal's structure, with its cell estimated from like compounds, by learned potentials and a fit to DFT's volumes"}}, "ground_state": {"method": "r²SCAN+rVV10", "program": "dft", "energy_above_hull_meV_per_atom": 23, "magnetic_order": "ferromagnetic", "kind_of_order_is_decided_in_this_method": false}, "notes_on_the_results": {"notes": ["Where the edges lie is less sure than the gap, since other valleys may come close.", "In HSE06, by the DFT code, at the same positions and without spin–orbit coupling, the layer's gap is 1.08 eV. The crystal's gap in HSE06 is 0.97 eV.", "In the DFT code's r²SCAN+rVV10, the layer's gap is 0.24 eV with spin–orbit coupling and 0.60 eV without. The gaps alone don't show whether it has inverted the bands. The run with the coupling was started with the spins along the layer's normal.", "The shortest contact between the crystal's layers is At–At, which may be partly a chemical bond, unlike those in the van der Waals crystals of our tests.", "The remaining notes are on the crystal's structure and ground state.", "The magnetic order is undecided, since the lowest states are too close to rank with confidence."]}, "run_times": {"this_property": ["r²SCAN+rVV10 single point, 3 runs (6 atoms, spin-polarised): from 85 s (224 k-points) to 1.7 min (56 k-points, cell with vacuum) on 4 vCPUs (Intel Xeon), summing to 4.7 min.", "r²SCAN+rVV10 single point, 2 runs (6 atoms, 224 k-points, spin-polarised): 20 to 57 s each on 16 vCPUs (Intel Xeon).", "r²SCAN+rVV10 relaxation in a fixed cell, 4 runs (6 atoms, 56 k-points, spin-polarised, cell with vacuum): from 20 s to 34 s (both of those: 3 steps) on 16 vCPUs, summing to 1.7 min.", "r²SCAN+rVV10 single point with band energies, 2 runs (6 atoms, 63 k-points, bands at 97 k-points, spin-polarised, cell with vacuum): 27 to 98 s each on 16 vCPUs (Intel Xeon).", "r²SCAN+rVV10 single point with band energies, 3 runs (6 atoms, spin-polarised, cell with vacuum): from 69 s (32 k-points, bands at 17 k-points) to 81 s (63 k-points, bands at 20 k-points) on 4 vCPUs (Intel Xeon), summing to 3.8 min.", "HSE06 single point with band energies, 4 runs (6 atoms, spin-polarised): from 33 s (64 k-points, bands at 3 k-points) to 61 s (30 k-points, bands at 6 k-points, cell with vacuum) on 16 vCPUs (Intel Xeon), summing to 3.1 min.", "PBEsol+U single point, 12 runs (6 atoms, spin-polarised): from 6 s (18 k-points) to 22 s (12 k-points, cell with vacuum) on 4 vCPUs (Intel Xeon), summing to 2.5 min.", "PBEsol+U search for the lowest filling of the orbitals, 2 runs (6 atoms, spin-polarised, light settings): 33 s (12 k-points, cell with vacuum) and 35 s (18 k-points) on 4 vCPUs (Intel Xeon).", "r²SCAN+rVV10+SOC single point with band energies, 2 runs (6 atoms, 32 k-points, cell with vacuum): 79 s (bands at 17 k-points) and 8.0 min (with a search for the band edges over many further k-points) on 16 vCPUs (Intel Xeon).", "Together these used 5.5 vCPU-hours."]}}